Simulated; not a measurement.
{"formula": "WMoRuRh", "space_group": "Pmmm", "property": "Bader charges", "method": {"name": "r²SCAN, with Bader's analysis of the density", "program": "our DFT code", "known_error": "In our tests on over 100 crystals, our DFT code's and VASP's mean charges of an element differed by 0.01 e in the median, and by about 0.3 e at most, in perchlorates, where our DFT code's match a calculation with all the electrons."}, "notes": ["A Bader charge is not an oxidation state: in a salt it's usually smaller, and in an alloy it also counts how the atoms share the space.", "Our own script averages the atoms' charges, and gives any maximum of the density on a bond between two like atoms of a non-metal or metalloid to those atoms.", "Electrons between the atoms, as in an electride, count as an atom's unless the density has a maximum there.", "The values leave out spin–orbit coupling."], "structure": {"cell": {"a": 3.827, "b": 3.903, "c": 3.909}, "sites": [["W", "1a", 0, 0, 0], ["Mo", "1g", 0, 0.5, 0.5], ["Ru", "1d", 0.5, 0, 0.5], ["Rh", "1f", 0.5, 0.5, 0]], "relaxed_in": "r²SCAN", "starting_structure": "a calculated one from the Alexandria database"}, "values": {"mean_charges_e": {"W": 0.65, "Mo": 0.65, "Ru": -0.53, "Rh": -0.77}, "mean_basin_volumes_Å3": {"W": 14.2, "Mo": 13.3, "Ru": 15.4, "Rh": 15.5}}, "ground_state": {"method": "r²SCAN", "program": "our DFT code", "energy_above_hull_meV_per_atom": 82, "magnetic_order": "none"}, "run_times": {"this_property": ["Our DFT code, r²SCAN single point with Bader charges (4 atoms, 3,456 k-points): 37 s on 4 vCPUs (AMD EPYC)."]}}